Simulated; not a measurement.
{"formula": "NaZnVCl6", "space_group": "P-31c", "property": "relaxed structure and formation energy", "method": {"name": "r²SCAN+U (U = 1 eV on V)", "program": "dft", "known_error": "On oxides and halides with a U in our tests, it missed measured formation enthalpies by 0.03 eV per atom and volumes by 1% on average. Its competing phases and elements may have used any of our builds. Put on one zero, their energies agreed within 0.13 meV per atom in nine of ten, but about one magnetic run in fifty ended in another state."}, "notes": ["A learned potential took the relaxation's first steps, and DFT finished it. No distortion of lower symmetry was looked for, except any that an order of spins or orbitals brings, so the crystal may be unstable against one.", "The hull is built from a list of measured and predicted phases of these elements, in the same method. Most of those were relaxed by a learned potential and then loosely by DFT, which in a few left the potential's cell as it was.", "The energies of the metals with a U, and of O₂, F₂ and Cl₂, each have a shift that is fitted to measured formation enthalpies.", "The formation energy is relative to bcc Na, hcp Zn, V's fitted energy and Cl₂'s fitted energy.", "Our list of phases has no other structure of this formula, so none was compared.", "Its gap is called direct or indirect in the zone of the magnetic cell, which is twice as large as the crystal's primitive cell and folds its bands.", "In our tests on five chlorides and bromides, the gap in r²SCAN with a U was up to 1.5 eV too narrow.", "r²SCAN+U can choose the wrong magnetic order, or give one to a crystal that really has none."], "caution": "Some of these results are doubtful; see the notes after them.", "structure": {"cell": {"a": 6.261, "c": 12.196}, "sites": [["Na", "2b", 0, 0, 0], ["Zn", "2c", "1/3", "2/3", 0.25], ["V", "2d", "2/3", "1/3", 0.25], ["Cl", "12i", 0.0076, 0.3623, 0.6387]], "relaxed_in": "r²SCAN+U (U = 1 eV on V)", "before_relaxation": {"source": "a calculated one from the Alexandria database", "space_group": "P-31c", "cell": {"a": 6.319, "c": 12.452}, "sites": [["Na", "2b", 0, 0, 0], ["Zn", "2c", "1/3", "2/3", 0.25], ["V", "2d", "2/3", "1/3", 0.25], ["Cl", "12i", 0.0111, 0.3697, 0.64]]}}, "values": {"formation_energy_eV_per_atom": -1.568, "energy_above_hull_meV_per_atom": 22, "band_gap_eV": 1.52, "gap_is_direct": false, "least_direct_gap_eV": 1.53, "density_g_per_cm3": 2.82, "volume_Å3_per_atom": 23.0, "magnetic_order": "antiferromagnetic", "kind_of_order_is_decided_in_this_method": false, "net_moment_μB_per_formula_unit": 0.0, "dimensions_of_bonding": 3, "is_polar": false, "nearest_neighbours_Å": {"V–Cl": 2.4, "Zn–Cl": 2.46, "Na–Cl": 2.81}, "neighbours": {"Na": "6 Cl at 2.81 Å [NaCl₆ octahedron]", "Zn": "6 Cl at 2.46 Å [ZnCl₆ octahedron, angles 82 to 93°]", "V": "6 Cl at 2.40 Å [VCl₆ octahedron, angles 85 to 93°]", "Cl": "1 V at 2.40 Å, 1 Zn at 2.46 Å (V–Cl–Zn 96°) and 1 Na at 2.81 Å"}, "shortest_distances_of_other_pairs_Å": {"Zn–V": 3.61}, "lowest_mixture_of_other_formulas": [{"formula": "VCl3", "space_group": "P-1", "share_of_atoms": 0.444, "formation_energy_eV_per_atom": -1.493, "structure_is_from": "the Materials Project"}, {"formula": "Na2ZnCl4", "space_group": "Pnma", "share_of_atoms": 0.389, "formation_energy_eV_per_atom": -1.797, "structure_is_from": "the Materials Project"}, {"formula": "ZnCl2", "space_group": "I-42d", "share_of_atoms": 0.167, "formation_energy_eV_per_atom": -1.365, "structure_is_from": "the Materials Project"}], "energy_above_that_mixture_meV_per_atom": 22}, "notes_on_the_results": {"notes": ["The lowest orders that were compared lie within 1 meV per magnetic atom of each other, so in this method the crystal would order only below about 10 K, if at all, unless other pairs of spins couple more strongly.", "Through its 6 Cl, Na shares corners with 6 Zn and 6 V. Through its 6 Cl, Zn shares edges with 3 V, and corners with 6 Na. Through its 6 Cl, V shares edges with 3 Zn, and corners with 6 Na.", "The magnetic order is undecided, since the lowest states are too close to rank with confidence.", "The gap depends on the order: in r²SCAN+U and on the same k-points, another state, with a net moment of 2.0 μB per formula unit, has a gap that is 0.21 eV narrower.", "Occupations of the d shells' natural orbitals, out of 1 for each spin, with U = 1 eV on V: V, majority 0.99 × 2, 0.28 × 2, 0.13 and minority 0.23 × 2, 0.08, 0.06 × 2.", "The electrons with a U may settle in several states, and this is the lowest that a search found in this cell."]}, "run_times": {"relaxation_and_ground_state": ["The learned potential PET-OMat, first guess at the structure, which DFT may not use (18 atoms): 10 s on 4 vCPUs (AMD EPYC).", "r²SCAN+U single point (18 atoms, 32 k-points, spin-polarised): 57 s on 4 vCPUs (Intel Xeon).", "r²SCAN+U search for the lowest filling of the orbitals, 2 runs (spin-polarised, light settings): 60 s (36 atoms, 4 k-points) and 1.9 min (18 atoms, 12 k-points) on 4 vCPUs (Intel Xeon).", "r²SCAN+U single point, 4 runs (18 atoms, 32 k-points): from 14 s to 28 s (both of those: spin-polarised, light settings) on 4 vCPUs (Intel Xeon), summing to 83 s.", "r²SCAN+U single point, 8 runs (spin-polarised): from 6 s (36 atoms, 16 k-points, light settings) to 62 s (36 atoms, 54 k-points) on 16 vCPUs, summing to 2.2 min.", "r²SCAN+U relaxation (18 atoms, 32 k-points, spin-polarised, 6 steps): 24 s on 16 vCPUs (Intel Xeon).", "r²SCAN+U single point with band energies, 3 runs (36 atoms, 54 k-points, spin-polarised): from 19 s (bands at 10 k-points) to 1.9 min (bands at 60 k-points) on 16 vCPUs, summing to 3.0 min.", "Together these used 1.9 vCPU-hours."]}}